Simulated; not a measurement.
{"formula": "Ti5RuRh4", "space_group": "P4/mmm", "property": "Bader charges", "method": {"name": "r²SCAN, with Bader's analysis of the density", "program": "our DFT code", "known_error": "In our tests on over 100 crystals, our DFT code's and VASP's mean charges of an element differed by 0.01 e in the median, and by about 0.3 e at most, in perchlorates, where our DFT code's match a calculation with all the electrons."}, "notes": ["A Bader charge is not an oxidation state: in a salt it's usually smaller, and in an alloy it also counts how the atoms share the space.", "Our own script averages the atoms' charges, and gives any maximum of the density on a bond between two like atoms of a non-metal or metalloid to those atoms.", "Electrons between the atoms, as in an electride, count as an atom's unless the density has a maximum there."], "structure": {"cell": {"a": 3.125, "c": 15.018}, "sites": [["Ti", "1a", 0, 0, 0], ["Ti", "2g", 0, 0, 0.1993], ["Ti", "2g", 0, 0, 0.4007], ["Ru", "1d", 0.5, 0.5, 0.5], ["Rh", "2h", 0.5, 0.5, 0.0999], ["Rh", "2h", 0.5, 0.5, 0.2987]], "relaxed_in": "r²SCAN", "starting_structure": "a calculated one from the Alexandria database"}, "values": {"mean_charges_e": {"Ti": 1.45, "Ru": -1.45, "Rh": -1.45}, "mean_basin_volumes_Å3": {"Ti": 9.5, "Ru": 20.1, "Rh": 19.8}}, "ground_state": {"method": "r²SCAN", "program": "our DFT code", "energy_above_hull_meV_per_atom": 33, "magnetic_order": "none"}, "run_times": {"this_property": ["Our DFT code, r²SCAN single point with Bader charges (10 atoms, 576 k-points): 34 s on 4 vCPUs (AMD EPYC)."]}}